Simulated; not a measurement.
{"formula": "BaAcBS4", "space_group": "P2_1/m", "property": "refractive index and optical absorption", "method": {"name": "r²SCAN by independent particles, moved to HSE06's gap, without excitons, local fields, phonons or spin–orbit coupling", "program": "dft", "known_error": "In our tests on 54 crystals with direct gaps over 1.2 eV, it missed the refractive index measured below the gap by 3% on average, while Abbe numbers were about a quarter too high, and absorption near the edge was often only half the measured."}, "notes": ["The onsets share the error of HSE06's gap. In our tests on 150 semiconductors to which it gave 1 to 4 eV, HSE06 missed the measured gap by 0.3 eV on average, and was up to about 1 eV too narrow in ionic ones.", "Coordinates of k are in the reciprocal axes of the conventional cell.", "The remaining notes are on the crystal's structure and ground state.", "The gap in r²SCAN is typically 20 to 30% too narrow, by our tests."], "values": {"refractive_index_at_long_wavelengths": 2.29, "electronic_permittivity": 5.27, "refractive_index_at_589_nm": 2.39, "refractive_index_at_589_nm_by_polarisation": {"at 47° from a": 2.36, "along b": 2.37, "at 29° from c": 2.42}, "birefringence_at_long_wavelengths": 0.052, "birefringence_at_589_nm": 0.06, "abbe_number": 20, "onset_of_direct_absorption_at_1_per_μm_eV": 3.8, "onset_above_band_gap_eV": 0.36, "onset_of_direct_absorption_at_10_per_μm_eV": 4.38, "direct_absorption_at_589_nm_per_μm": 0, "efficiency_of_an_ideal_solar_cell_0.5_μm_thick_by_direct_absorption_percent": 0.5}, "structure": {"cell": {"a": 6.27, "b": 6.53, "c": 8.736, "beta": 108.28}, "sites": [["Ba", "2e", 0.203, 0.25, 0.4242], ["Ac", "2e", 0.2798, 0.25, 0.9561], ["B", "2e", 0.6933, 0.25, 0.7912], ["S", "2e", 0.8425, 0.25, 0.0316], ["S", "2e", 0.8933, 0.25, 0.6594], ["S", "4f", 0.496, 0.5102, 0.2562]], "relaxed_in": "r²SCAN", "starting_structure": "a calculated one from the Alexandria database"}, "ground_state": {"method": "r²SCAN", "program": "dft", "energy_above_hull_meV_per_atom": 9, "magnetic_order": "none"}, "notes_on_the_results": {"notes": ["Every transition is moved up by 0.52 eV, which makes the least direct gap 3.55 eV, as in HSE06. The band gap in HSE06 is 3.44 eV, and without phonons nothing is absorbed between the two.", "The transition across r²SCAN's least direct gap, at a point near k = (0.27, 0, 0.02), is weak: its Kane energy 2|p|²/m is 0.17 eV, as a mean over polarisations. The first transition at that point whose mean Kane energy is 1 eV or more lies 0.28 eV higher.", "Some polarisation reaches 1 per μm at 3.61 eV, and at 4.09 eV all of them do, a spread of 0.48 eV. The first polarisation lies along b and the last at 39° from a, 90° apart.", "Up to 11 eV, the mean ε₂, smoothed by 0.1 eV, has a peak of 9.5 at 6.6 eV."]}, "run_times": {"this_property": ["HSE06 single point with band energies (14 atoms, 30 k-points, bands at 6 k-points): 41 s on 16 vCPUs (Intel Xeon).", "r²SCAN single point with independent-particle optics, 2 runs (14 atoms, 54 k-points): 46 s (1 k-point for the optics, 62 empty bands) and 19 min (97 empty bands, k·p interpolation between the k-points) on 4 vCPUs (Intel Xeon).", "Together these used 90 vCPU-minutes."]}}